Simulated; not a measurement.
{"material": "P2₁/m Ta₂Se₃(10-1) on R-3m Bi(01-12)", "family": "joints between two conductors", "design": {"substrate": "Bi", "film": "Ta2Se3", "fit": 1}, "method": "One abrupt interface between two stoichiometric slabs in vacuum, at 0 K, with the film strained to the substrate. Indices are on the axes of each space group's standard setting. Each crystal was relaxed beforehand in r²SCAN+rVV10 in VASP. The learned potential PET-MAD ranked its faces and endings, and with D3 chose the arrangement, and but for magnetic metals and some other magnets set the film's thinning and inner displacements and each slab's far face, which DFT holds as they are. r²SCAN+rVV10 in our DFT code (PAW, 480 eV, dipole correction) relaxed up to 6 Å on each side of the interface, and the same atoms of each slab alone, for up to three pairs of endings. The values are those of the pair with the highest work of separation less the cost of its two cuts, which is the potential's less what the bare slabs gain in DFT.", "check_against_measurements": {"summary": "The works were compared with published values for 30 pairs. The 6 pairs of solid elements, whose values rest on estimated surface energies, were 0.27 J/m² off (root mean square), but the 24 of a metal on a carbide, nitride or boride, mostly measured as liquid drops and then raised by 28% (the median by which the solid metals' calculated surface energies exceed their liquids' measured surface tensions), were 1.3 J/m² too high on average, and their differences hardly beat predicting none (1.15 against 1.26 J/m²). The work functions of 41 faces, nearly all of elements, were 0.31 eV off, and 0.11 eV too low on average. Works between other compounds, and the distance, are unchecked. About a fifth of the library was added after this comparison: most of its magnets, ordered alloys and semimetals, every crystal of over 24 atoms, and those with Pr, Nd or a noble gas.", "properties": {"work of separation": {"bar": "missed, with an error in a change of 1.18 J/m², against a bar of 0.45 and 1.44 for predicting no change", "least_change_taken_as_resolved": "1.45 J/m²"}, "contact potential": {"bar": "missed, with an error in a change of 0.41 eV, against a bar of 0.30 and 0.82 for predicting no change", "least_change_taken_as_resolved": "0.45 eV"}}}, "warnings": ["So thin a slab of Bi(01-12) tends to pair its four planes into two bilayers, and then lacks the bulk's interior.", "Nothing tests how far the two crystals would react in time, or whether this interface could be grown. Other faces, endings or oxygen contents can give very different values."], "caution": "Some of these results are doubtful; see the notes after them.", "substrate": {"formula": "Bi", "space_group": "R-3m", "lattice_lengths_A": [4.524, 4.524, 12.052], "face": "(01-12)", "cells_in_the_ending": 1, "outer_planes_before_relaxing": "Bi₂, Bi₂ at 3.4 Å", "bare_work_function_eV": 4.02}, "film": {"formula": "Ta2Se3", "space_group": "P2_1/m", "lattice_lengths_A": [6.552, 3.415, 9.216], "face": "(10-1)", "cells_in_the_ending": 1, "outer_planes_before_relaxing": "Se₂, Se at 0.5 Å, Ta at 0.8 Å, Ta₂ at 1.8 Å", "on_the_relaxed_bare_face": "each element's outermost atom lies at a depth of 0.0 Å for Se and 1.0 Å for Ta", "note": "The lattice lengths are the unstrained crystal's, and the bare levels the strained film's.", "bare_work_function_eV": 4.63}, "fit": "4 cells of Ta₂Se₃(10-1) on 6 of Bi(01-12), with [101] along [01-1-1], in 130.1 Å² and 128 atoms; the film is strained by −0.7% and −3.3% in the plane and +2.1% along its normal", "values": {"work_of_separation_J_per_m2": 0.48, "shortest_distance_across_A": 3.26, "contact_potential_eV": 0.61}, "standard_errors": {"contact_potential_eV": 0.08}, "definitions": {"work_of_separation_J_per_m2": "The energy to part the interface into two relaxed slabs, with the film still strained.", "shortest_distance_across_A": "The shortest distance between an atom of the substrate and one of the film.", "contact_potential_eV": "The film's work function less the substrate's, on the bare faces that join.", "standard_errors": "Rough allowances for tied endings, a field in a slab, charge in r²SCAN's bands or a semimetal's gap on the k-mesh. They aren't statistical, and leave out the method's own error."}, "search": ["the learned potential PET-MAD, with D3's dispersion, relaxed 32 placings, and has a work of separation of 0.48 J/m² for this one", "Bi ends, before relaxing and in one cell of its face, in Bi₂, Bi₂ at 3.4 Å", "Ta₂Se₃ ends, before relaxing and in one cell of its face, in Se₂, Se at 0.5 Å, Ta at 0.8 Å, Ta₂ at 1.8 Å"], "other_endings": [], "bonding": "shortest distance across 3.26 Å (Se–Bi, the film's atom first); contacts within 1.17 times their covalent radii and 0.7 Å of both atoms' shortest: none", "structure": {"cell_A": [[0.0, 9.583, 0.0], [-13.571, 0.0, 0.0], [0.0, 0.0, 35.84]], "symbols": "Bi Bi Bi Bi Bi Bi Bi Bi Bi Bi Bi Bi Bi Bi Bi Bi Bi Bi Bi Bi Bi Bi Bi Bi Bi Bi Bi Bi Bi Bi Bi Bi Bi Bi Bi Bi Bi Bi Bi Bi Bi Bi Bi Bi Bi Bi Bi Bi Se Se Se Ta Ta Ta Ta Se Se Se Se Se Se Ta Ta Ta Ta Se Se Se Se Se Se Ta Ta Ta Ta Se Se Se Se Se Se Ta Ta Ta Ta Se Se Se Se Se Se Ta Ta Ta Ta Se Se Se Se Se Se Ta Ta Ta Ta Se Se Se Se Se Se Ta Ta Ta Ta Se Se Se Se Se Se Ta Ta Ta Ta Se Se Se", "substrate_atoms": 48, "positions_from_the_learned_potential_A": [[-9.06, 3.03, 6.71], [-6.79, 0.26, 6.77], [-6.79, 0.55, 9.82], [-9.05, 2.61, 9.78], [-4.48, 3.0, 13.3], [-6.74, 0.3, 13.3], [-6.73, 0.62, 16.36], [-9.02, 2.66, 16.34], [-9.06, 7.82, 6.71], [-6.79, 5.05, 6.77], [-6.79, 5.34, 9.82], [-9.05, 7.4, 9.78], [-4.48, 7.83, 13.23], [-6.74, 5.06, 13.3], [-6.73, 5.43, 16.34], [-8.99, 7.49, 16.26], [-4.53, 3.03, 6.71], [-2.27, 0.26, 6.77], [-2.27, 0.55, 9.82], [-4.53, 2.61, 9.78], [-13.53, 3.02, 13.25], [-2.2, 0.29, 13.37], [-2.17, 0.64, 16.45], [-4.46, 2.67, 16.35], [-4.53, 7.82, 6.71], [-2.27, 5.05, 6.77], [-2.27, 5.34, 9.82], [-4.53, 7.4, 9.78], [-13.53, 7.82, 13.19], [-2.23, 5.06, 13.2], [-2.25, 5.42, 16.23], [-4.48, 7.48, 16.27], [-0.01, 3.03, 6.71], [-11.32, 0.26, 6.77], [-11.32, 0.55, 9.82], [-0.01, 2.61, 9.78], [-9.01, 3.0, 13.29], [-11.28, 0.29, 13.36], [-11.32, 0.63, 16.44], [-13.52, 2.74, 16.3], [-0.01, 7.82, 6.71], [-11.32, 5.05, 6.77], [-11.32, 5.34, 9.82], [-0.01, 7.4, 9.78], [-9.01, 7.83, 13.23], [-11.26, 5.07, 13.26], [-11.24, 5.42, 16.31], [-13.53, 7.44, 16.22], [-1.68, 5.97, 29.05], [-3.38, 9.07, 29.13], [-1.68, 2.36, 28.72], [-3.38, 4.17, 28.17], [-3.38, 7.23, 27.38], [-1.68, 0.07, 27.29], [-1.68, 3.1, 26.15], [-3.38, 4.99, 25.8], [-1.68, 7.79, 25.58], [-3.38, 1.18, 25.46], [-1.68, 3.23, 23.18], [-3.38, 6.24, 22.99], [-1.68, 9.03, 22.77], [-3.38, 1.32, 22.44], [-3.25, 4.36, 21.32], [-1.68, 6.79, 21.19], [-1.69, 0.26, 20.39], [-3.37, 2.09, 19.9], [-1.68, 4.96, 19.41], [-3.38, 8.04, 19.52], [-5.07, 5.97, 29.05], [-6.77, 9.07, 29.13], [-5.07, 2.36, 28.72], [-6.77, 4.17, 28.17], [-6.77, 7.23, 27.38], [-5.08, 0.07, 27.29], [-5.07, 3.1, 26.15], [-6.77, 4.99, 25.8], [-5.08, 7.79, 25.58], [-6.77, 1.18, 25.46], [-5.07, 3.25, 23.12], [-6.76, 6.24, 22.99], [-5.07, 9.02, 22.78], [-6.76, 1.32, 22.44], [-6.9, 4.35, 21.32], [-5.07, 6.8, 21.2], [-5.08, 0.27, 20.4], [-6.78, 2.08, 19.89], [-5.07, 4.9, 19.55], [-6.76, 8.04, 19.51], [-8.47, 5.97, 29.05], [-10.16, 9.07, 29.13], [-8.47, 2.36, 28.72], [-10.16, 4.17, 28.17], [-10.16, 7.23, 27.38], [-8.47, 0.07, 27.29], [-8.47, 3.1, 26.15], [-10.16, 4.99, 25.8], [-8.47, 7.79, 25.58], [-10.16, 1.18, 25.46], [-8.46, 3.23, 23.19], [-10.16, 6.24, 22.99], [-8.46, 9.02, 22.78], [-10.16, 1.32, 22.44], [-10.02, 4.36, 21.33], [-8.46, 6.78, 21.19], [-8.45, 0.25, 20.4], [-10.14, 2.08, 19.9], [-8.47, 4.97, 19.38], [-10.16, 8.03, 19.53], [-11.86, 5.97, 29.05], [-13.56, 9.07, 29.13], [-11.86, 2.36, 28.72], [-13.56, 4.17, 28.17], [-13.56, 7.23, 27.38], [-11.86, 0.07, 27.29], [-11.86, 3.1, 26.15], [-13.55, 4.99, 25.8], [-11.86, 7.79, 25.58], [-13.56, 1.18, 25.46], [-11.85, 3.24, 23.12], [-13.55, 6.24, 23.0], [-11.86, 9.03, 22.78], [-13.55, 1.32, 22.43], [-0.11, 4.36, 21.33], [-11.87, 6.8, 21.2], [-11.85, 0.27, 20.39], [-13.56, 2.08, 19.89], [-11.85, 4.89, 19.57], [-13.55, 8.04, 19.53]], "relaxed_positions_A": [[-9.06, 3.03, 6.71], [-6.79, 0.26, 6.77], [-6.79, 0.55, 9.82], [-9.05, 2.61, 9.78], [-4.48, 2.99, 13.24], [-6.76, 0.31, 13.26], [-6.75, 0.64, 16.32], [-9.04, 2.68, 16.3], [-9.06, 7.82, 6.71], [-6.79, 5.05, 6.77], [-6.79, 5.34, 9.82], [-9.05, 7.4, 9.78], [-4.49, 7.84, 13.16], [-6.75, 5.05, 13.27], [-6.75, 5.43, 16.31], [-9.0, 7.49, 16.18], [-4.53, 3.03, 6.71], [-2.27, 0.26, 6.77], [-2.27, 0.55, 9.82], [-4.53, 2.61, 9.78], [-13.54, 3.03, 13.2], [-2.22, 0.29, 13.38], [-2.18, 0.65, 16.47], [-4.47, 2.69, 16.31], [-4.53, 7.82, 6.71], [-2.27, 5.05, 6.77], [-2.27, 5.34, 9.82], [-4.53, 7.4, 9.78], [-13.54, 7.81, 13.13], [-2.24, 5.08, 13.17], [-2.27, 5.44, 16.21], [-4.52, 7.5, 16.18], [-0.01, 3.03, 6.71], [-11.32, 0.26, 6.77], [-11.32, 0.55, 9.82], [-0.01, 2.61, 9.78], [-9.03, 3.0, 13.24], [-11.3, 0.29, 13.37], [-11.34, 0.65, 16.46], [-13.55, 2.74, 16.26], [-0.01, 7.82, 6.71], [-11.32, 5.05, 6.77], [-11.32, 5.34, 9.82], [-0.01, 7.4, 9.78], [-9.02, 7.83, 13.16], [-11.27, 5.08, 13.22], [-11.25, 5.43, 16.28], [-13.54, 7.46, 16.14], [-1.68, 5.92, 29.07], [-3.38, 9.03, 29.15], [-1.68, 2.32, 28.74], [-3.38, 4.12, 28.19], [-3.38, 7.18, 27.4], [-1.68, 0.02, 27.3], [-1.68, 3.05, 26.17], [-3.38, 4.94, 25.81], [-1.68, 7.74, 25.6], [-3.38, 1.13, 25.47], [-1.68, 3.2, 23.16], [-3.38, 6.22, 22.97], [-1.68, 9.03, 22.75], [-3.38, 1.31, 22.36], [-3.27, 4.34, 21.29], [-1.68, 6.78, 21.14], [-1.69, 0.24, 20.32], [-3.38, 2.07, 19.82], [-1.69, 4.97, 19.38], [-3.39, 8.01, 19.45], [-5.07, 5.92, 29.07], [-6.77, 9.03, 29.15], [-5.07, 2.32, 28.74], [-6.77, 4.12, 28.19], [-6.77, 7.18, 27.4], [-5.08, 0.02, 27.3], [-5.07, 3.05, 26.17], [-6.77, 4.94, 25.81], [-5.07, 7.74, 25.6], [-6.77, 1.13, 25.47], [-5.07, 3.21, 23.1], [-6.77, 6.22, 22.97], [-5.07, 9.03, 22.77], [-6.77, 1.3, 22.38], [-6.88, 4.35, 21.28], [-5.08, 6.79, 21.16], [-5.08, 0.24, 20.35], [-6.78, 2.07, 19.83], [-5.08, 4.92, 19.49], [-6.76, 8.02, 19.44], [-8.46, 5.92, 29.07], [-10.16, 9.03, 29.15], [-8.47, 2.32, 28.74], [-10.16, 4.12, 28.19], [-10.16, 7.18, 27.4], [-8.47, 0.02, 27.3], [-8.47, 3.05, 26.17], [-10.16, 4.94, 25.81], [-8.47, 7.74, 25.6], [-10.16, 1.13, 25.47], [-8.46, 3.2, 23.16], [-10.16, 6.22, 22.97], [-8.47, 9.02, 22.77], [-10.16, 1.31, 22.36], [-10.03, 4.34, 21.29], [-8.46, 6.78, 21.15], [-8.46, 0.23, 20.36], [-10.13, 2.07, 19.82], [-8.46, 4.99, 19.36], [-10.16, 8.02, 19.45], [-11.86, 5.92, 29.07], [-13.56, 9.03, 29.15], [-11.86, 2.32, 28.74], [-13.55, 4.12, 28.19], [-13.55, 7.18, 27.4], [-11.86, 0.02, 27.3], [-11.86, 3.05, 26.17], [-13.55, 4.94, 25.81], [-11.86, 7.74, 25.6], [-13.55, 1.13, 25.47], [-11.86, 3.21, 23.1], [-13.56, 6.22, 22.96], [-11.86, 9.04, 22.75], [-13.56, 1.31, 22.35], [-0.11, 4.33, 21.29], [-11.86, 6.8, 21.16], [-11.85, 0.25, 20.32], [-13.57, 2.06, 19.81], [-11.85, 4.9, 19.52], [-13.55, 8.02, 19.45]], "largest_force_eV_per_A": 0.066}, "notes_on_the_results": {"warnings": ["Bi has few states at its Fermi level, which its faces, strain or doping can therefore move, and it's calculated without spin–orbit coupling. On this k-mesh its slab shows a gap of 0.16 eV, within which that level is unsure, and the standard errors allow half of it."]}, "run_times": ["structure search with the learned potential PET-MAD and D3 (128 atoms): 223 s on 16 vCPUs (AMD EPYC).", "r²SCAN+rVV10 relaxation of a slab in our DFT code, 3 runs (48 to 128 atoms): 42 to 473 s each on 16 vCPUs (AMD EPYC).", "r²SCAN+rVV10 single point of a slab in our DFT code (128 atoms): 716 s on 60 vCPUs (Intel Xeon).", "r²SCAN+rVV10 single point of a slab in our DFT code, 2 runs (48 to 80 atoms): 132 to 283 s each on 16 vCPUs (AMD EPYC)."]}